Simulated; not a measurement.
{"formula": "Lu2Sn2O7", "space_group": "Fd-3m", "property": "phonon spectrum", "method": {"name": "harmonic phonons by finite displacements in r²SCAN", "program": "The DFT code for the forces and phonopy 4.13 for the interpolation, with our own scripts for the force constants and sums", "known_error": "In our tests of r²SCAN on insulators without moments, the highest optical frequency at Γ, without any longitudinal shift, was typically 1.3% from the measured one (91 crystals) and the entropy at 298 K 1.2% (62), with nine in ten within about 6 and 4%, but one soft polar mode was 30% too low."}, "notes": ["The force constants are from frozen waves at 3 distinct wavevectors, on a superlattice that is at least 14 Å across.", "The LO–TO splitting is from Born charges and ε∞ found by perturbation theory with r²SCAN.", "The sums over the modes are given whether or not the crystal survives to each temperature, and leave out anharmonicity and thermal expansion.", "An instability between the calculated wavevectors could be missed, as could a weak one to a uniform strain.", "The Debye temperature is that of a Debye spectrum with the same mean frequency, and can lie far from the usual one, which rests on the sound waves.", "The dispersion's lines are in the reciprocal axes of the conventional cell, and run from Γ up to the wave that doubles the primitive cell. A point with * is interpolated, which is least sure for the lowest branches, and can make a real mode imaginary. At ζ = 0 the longitudinal modes have their shift for that direction.", "The values leave out spin–orbit coupling.", "The remaining notes are on the crystal's structure and ground state.", "The gap in r²SCAN is typically 20 to 30% too narrow, by our tests."], "values": {"has_imaginary_modes": false, "highest_frequency_cm-1": 785, "optical_frequencies_at_gamma_cm-1": [52, 52, 52, 92, 92, 92, 93, 93, 121, 121, 121, 164, 164, 166, 166, 166, 204, 204, 204, 216, 234, 234, 234, 278, 289, 289, 289, 307, 307, 307, 318, 318, 318, 340, 340, 340, 355, 355, 410, 410, 410, 421, 421, 440, 440, 440, 458, 495, 534, 534, 534, 578, 578, 578, 639, 639, 639, 730, 730, 730, 764, 764, 764], "frequencies_at_zone_boundary_cm-1": {"L": [53, 61, 61, 73, 73, 88, 88, 112, 112, 114, 116, 116, 140, 149, 149, 150, 171, 171, 183, 185, 185, 187, 197, 201, 201, 251, 259, 281, 281, 294, 307, 309, 309, 311, 338, 338, 338, 338, 390, 399, 399, 400, 400, 402, 402, 417, 436, 436, 472, 476, 523, 537, 537, 545, 578, 591, 591, 651, 651, 692, 701, 701, 731, 774, 774, 778], "X": [58, 58, 73, 73, 82, 82, 84, 84, 118, 118, 122, 122, 156, 156, 158, 158, 160, 160, 170, 170, 183, 183, 196, 196, 236, 236, 252, 252, 286, 286, 308, 308, 310, 310, 342, 342, 350, 350, 367, 367, 388, 388, 395, 395, 434, 434, 441, 441, 467, 467, 528, 528, 546, 546, 570, 570, 635, 635, 666, 666, 715, 715, 739, 739, 784, 784]}, "dispersion_cm-1": {"(ζ, 0, 0)": {"ζ = 0": [0, 0, 0, 52, 52, 52, 92, 92, 93, 93, 109, 121, 121, 124, 164, 164, 166, 166, 166, 204, 204, 216, 234, 234, 234, 238, 278, 289, 289, 289, 307, 307, 307, 318, 318, 318, 340, 340, 355, 355, 410, 410, 410, 419, 421, 421, 440, 440, 458, 495, 514, 534, 534, 534, 578, 578, 578, 639, 639, 708, 730, 730, 730, 764, 764, 764], "ζ = 1/2*": [47, 47, 60, 60, 60, 84, 92, 99, 99, 102, 120, 120, 133, 139, 151, 151, 164, 168, 171, 192, 192, 201, 213, 213, 234, 247, 263, 264, 293, 294, 294, 301, 311, 311, 331, 331, 344, 344, 370, 372, 396, 400, 400, 413, 420, 429, 436, 436, 465, 480, 532, 532, 533, 542, 574, 574, 607, 637, 637, 714, 719, 721, 721, 757, 776, 776], "ζ = 1": [58, 58, 73, 73, 82, 82, 84, 84, 118, 118, 122, 122, 156, 156, 158, 158, 160, 160, 170, 170, 183, 183, 196, 196, 236, 236, 252, 252, 286, 286, 308, 308, 310, 310, 342, 342, 350, 350, 367, 367, 388, 388, 395, 395, 434, 434, 441, 441, 467, 467, 528, 528, 546, 546, 570, 570, 635, 635, 666, 666, 715, 715, 739, 739, 784, 784]}, "(ζ, ζ, 0)": {"ζ = 0": [0, 0, 0, 52, 52, 52, 92, 92, 93, 93, 109, 121, 121, 124, 164, 164, 166, 166, 166, 204, 204, 216, 234, 234, 234, 238, 278, 289, 289, 289, 307, 307, 307, 318, 318, 318, 340, 340, 355, 355, 410, 410, 410, 419, 421, 421, 440, 440, 458, 495, 514, 534, 534, 534, 578, 578, 578, 639, 639, 708, 730, 730, 730, 764, 764, 764], "ζ = 1/2*": [57, 61, 63, 66, 74, 83, 96, 109, 109, 112, 117, 121, 137, 144, 148, 152, 158, 173, 176, 180, 182, 193, 198, 216, 221, 253, 259, 263, 278, 288, 304, 310, 312, 314, 336, 338, 343, 344, 373, 391, 395, 396, 398, 406, 414, 424, 437, 438, 471, 475, 526, 536, 537, 543, 572, 589, 595, 653, 654, 676, 706, 723, 723, 764, 775, 782], "ζ = 1": [58, 58, 73, 73, 82, 82, 84, 84, 118, 118, 122, 122, 156, 156, 158, 158, 160, 160, 170, 170, 183, 183, 196, 196, 236, 236, 252, 252, 286, 286, 308, 308, 310, 310, 342, 342, 350, 350, 367, 367, 388, 388, 395, 395, 434, 434, 441, 441, 467, 467, 528, 528, 546, 546, 570, 570, 635, 635, 666, 666, 715, 715, 739, 739, 784, 784]}, "(ζ, ζ, ζ)": {"ζ = 0": [0, 0, 0, 52, 52, 52, 92, 92, 93, 93, 109, 121, 121, 124, 164, 164, 166, 166, 166, 204, 204, 216, 234, 234, 234, 238, 278, 289, 289, 289, 307, 307, 307, 318, 318, 318, 340, 340, 355, 355, 410, 410, 410, 419, 421, 421, 440, 440, 458, 495, 514, 534, 534, 534, 578, 578, 578, 639, 639, 708, 730, 730, 730, 764, 764, 764], "ζ = 1/4*": [45, 45, 53, 61, 61, 80, 91, 91, 100, 100, 119, 119, 127, 137, 155, 155, 157, 171, 171, 200, 200, 205, 217, 217, 229, 243, 267, 278, 278, 289, 307, 307, 309, 315, 327, 327, 337, 337, 382, 382, 399, 405, 405, 412, 412, 419, 438, 438, 464, 484, 522, 535, 535, 539, 578, 584, 584, 644, 644, 700, 716, 716, 730, 770, 770, 772], "ζ = 1/2": [53, 61, 61, 73, 73, 88, 88, 112, 112, 114, 116, 116, 140, 149, 149, 150, 171, 171, 183, 185, 185, 187, 197, 201, 201, 251, 259, 281, 281, 294, 307, 309, 309, 311, 338, 338, 338, 338, 390, 399, 399, 400, 400, 402, 402, 417, 436, 436, 472, 476, 523, 537, 537, 545, 578, 591, 591, 651, 651, 692, 701, 701, 731, 774, 774, 778]}}, "density_of_states": {"bin_width_cm-1": 40, "percent_of_modes": [0, 7, 9, 8, 10, 4, 5, 9, 6, 7, 8, 3, 0, 6, 4, 1, 3, 4, 3, 4]}, "mean_frequency_cm-1": 343, "mean_frequency_by_element_cm-1": {"Lu": 110, "Sn": 226, "O": 443}, "debye_temperature_of_the_mean_frequency_K": 658, "widest_gap_cm-1": 23, "branch_groups": [{"branches": 48, "range_cm-1": [0, 443], "kinetic_energy_percent": {"O": 51, "Lu": 25, "Sn": 24}}, {"branches": 2, "range_cm-1": [458, 495], "kinetic_energy_percent": {"O": 99}}, {"branches": 4, "range_cm-1": [514, 547], "kinetic_energy_percent": {"O": 93}}, {"branches": 12, "range_cm-1": [570, 785], "kinetic_energy_percent": {"O": 97}}], "zero_point_energy_meV_per_atom": 63.8, "vibrational_free_energy_meV_per_atom": {"50 K": 64, "100 K": 62, "200 K": 51, "298 K": 33, "600 K": -60, "1000 K": -238}, "vibrational_entropy_J_per_K_mol_atoms": {"50 K": 1.8, "100 K": 6.0, "200 K": 14.3, "298 K": 21.3, "600 K": 36.4, "1000 K": 48.6}, "isochoric_heat_capacity_J_per_K_mol_atoms": {"50 K": 3.7, "100 K": 8.7, "200 K": 15.6, "298 K": 19.3, "600 K": 23.2, "1000 K": 24.3}, "isochoric_specific_heat_at_298_K_J_per_g_K": 0.304, "mean_on_site_force_constant_N_per_m": {"Lu": 166, "Sn": 473, "O": 217}, "rms_displacement_along_one_axis_at_298_K_Å": {"Lu": 0.078, "Sn": 0.052, "O": 0.077}, "rms_displacement_along_one_axis_at_0_K_Å": {"Lu": 0.033, "Sn": 0.028, "O": 0.055}}, "measured": ["The measured heat capacity is 19.31 J/(K·mol of atoms), at 298 K, by adiabatic calorimetry (Ryumin et al., 2024).", "The measured standard entropy is 20.89 J/(K·mol of atoms), at 298 K, by adiabatic calorimetry (Ryumin et al., 2024).", "A measured heat capacity is at constant pressure, and so tends to lie above one at constant volume. It also includes any share of the spins and of the conduction electrons.", "A measured entropy includes any share of the spins and of the conduction electrons, and what expansion adds, which a value at a fixed volume leaves out.", "Measured: heat capacity 212.4 J/(mol K) (powder, 298.15 K, adiabatic calorimetry).", "Measured: heat capacity 212.4 J/(mol K), or 19.31 J/(K·mol of atoms) (powder, 298.15 K, adiabatic calorimetry).", "Measured: standard entropy 229.8 J/(mol K) (powder, 298.15 K, adiabatic calorimetry from 8 K).", "Measured: standard entropy 229.8 J/(mol K), or 20.89 J/(K·mol of atoms) (powder, 298.15 K, adiabatic calorimetry from 8 K)."], "structure": {"origin_choice": 2, "cell": {"a": 10.3}, "sites": [["Lu", "16c", 0, 0, 0], ["Sn", "16d", 0.5, 0.5, 0.5], ["O", "8a", 0.125, 0.125, 0.125], ["O", "48f", 0.4098, 0.125, 0.125]], "relaxed_in": "r²SCAN", "starting_structure": "a calculated one from the Materials Project"}, "ground_state": {"method": "r²SCAN", "program": "dft", "energy_above_hull_meV_per_atom": 0, "magnetic_order": "none"}, "notes_on_the_results": {"notes": ["The optical frequencies at Γ are without the shift of the longitudinal modes, which takes none above the highest.", "The zone's boundary is listed only where a wave doubles the cell. The softest mode there has 100% of its kinetic energy on Lu, and moves the atoms mostly across the wavevector. Lu moves furthest."]}, "run_times": {"this_property": ["r²SCAN single point (22 atoms, 4×4×4 k-mesh): 15 s on 4 vCPUs (Intel Xeon).", "r²SCAN single point, 19 runs: from 24 s (22 atoms, 4×4×4 k-mesh) to 93 s (44 atoms, 32 k-points) on 16 vCPUs, summing to 15 min.", "r²SCAN DFPT permittivity and Born charges with their ground state (22 atoms, 4×4×4 k-mesh, 4×4×4 k-mesh for the field's response in a reduced basis): 3.4 min on 16 vCPUs (AMD EPYC).", "phonopy, phonon spectrum and thermal properties from given force constants (22 atoms): 4 s on 4 vCPUs (AMD EPYC).", "phonopy, phonon density of states from given force constants (22 atoms): 4 s on 4 vCPUs (AMD EPYC).", "phonopy, phonon dispersion from given force constants (22 atoms): 2 s on 4 vCPUs (AMD EPYC).", "Together these used 5.0 vCPU-hours."]}}